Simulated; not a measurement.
{"formula": "Sr2SnGe2", "space_group": "P4/mbm", "property": "plasma frequency and Fermi velocity", "method": {"name": "r²SCAN", "program": "The DFT code and BoltzTraP2 26.3.1", "known_error": "In our tests on 28 metals, its plasma frequencies missed the measured ones by 13% in the median and were mostly too high, most of all in the magnets Fe and FeSn, at 1.7 and 2.6 times the measured."}, "notes": ["BoltzTraP2 interpolated the bands from 201 irreducible k-points. The sums over the Fermi surface are at 300 K, without spin–orbit coupling. The plasma frequency is Drude's, unscreened. All electrons are taken to have one mean free path λ, which isn't calculated. Correlations that make electrons heavier are left out."], "caution": "The crystal's structure or ground state is in some doubt; see the notes after the results.", "structure": {"cell": {"a": 7.664, "c": 4.727}, "sites": [["Sr", "4g", 0.1797, 0.6797, 0], ["Sn", "2b", 0, 0, 0.5], ["Ge", "4h", 0.3845, 0.8845, 0.5]], "relaxed_in": "r²SCAN", "starting_structure": "a calculated one from the Alexandria database"}, "values": {"plasma_frequency_eV": 3.65, "rms_fermi_velocity_1e5_m_per_s": 5.74, "resistivity_times_mean_free_path_1e-16_ohm_m2": 22.9, "lowest_plasma_frequency_eV": 3.07, "highest_plasma_frequency_eV": 3.91, "resistivity_times_mean_free_path_along_best_axis_1e-16_ohm_m2": 21.8, "resistivity_times_mean_free_path_along_worst_axis_1e-16_ohm_m2": 25.4}, "ground_state": {"method": "r²SCAN", "program": "dft", "energy_above_hull_meV_per_atom": 50, "magnetic_order": "none"}, "notes_on_the_results": {"notes": ["The plasma frequency is 3.91 eV in the ab plane and 3.07 along c, with a root mean square of 3.65. On their own k-mesh, these sums have 0.43 states per eV and atom at the Fermi level.", "The resistivity times λ is 21.8 × 10⁻¹⁶ Ω m² in the ab plane and 25.4 along c, with a harmonic mean of 22.9.", "The remaining notes are on the crystal's structure and ground state.", "Another structure of this formula, one built by analogy with a form of Sr₂PbGe₂, in space group Cmmm, lies 14 meV per atom below the crystal."]}, "run_times": {"this_property": ["r²SCAN single point with band energies (10 atoms, 160 k-points, bands at 36 k-points): 19 s on 4 vCPUs (AMD EPYC).", "r²SCAN single point with band energies, 4 runs (10 atoms, 160 k-points): from 10 s (bands at 90 k-points) to 18 s (bands at 320 k-points) on 16 vCPUs (AMD EPYC), summing to 56 s.", "BoltzTraP2, band interpolation and Boltzmann transport, 3 runs (10 atoms, 7 bands): from 5 s (36 irreducible k-points) to 8 s (90 irreducible k-points) on 4 vCPUs, summing to 18 s.", "Together these used 17 vCPU-minutes."]}}